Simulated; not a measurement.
{"formula": "Ti4SnO10", "space_group": "P-1", "property": "orbital make-up of the electronic states", "method": {"name": "r²SCAN, with Löwdin's projections of the states", "program": "our DFT code", "known_error": "In our tests on 61 crystals, our DFT code and VASP agreed within 0.05 eV on a centre and 1 point on a share nine times in ten, but another choice of orbitals often changes a share by 10 to 60% of itself, and typically moves a centre by 0.1 eV, or by 0.3 for an early metal's d and 0.7 for a metal's p."}, "notes": ["Our DFT code projects the states on free atoms' orbitals, made orthogonal by Löwdin's method, and our own script averages over energy, so counts and shares are approximate.", "A shell's centre is the mean energy of the middle 80% of its filled states, over all its element's atoms, and its marks are the means around their 10% and 90% points. Its count includes its share of the bonds, so a formally empty shell has one too.", "What a shell has below the lowest energy that is counted, as in the 2s bands of N, O and F, is left out, so its count can be short.", "Energies are from the valence-band top, and states are counted down to −12 eV, or −17 for Sn 5s. A shell may have gaps between its marks, so its centre is a mean and needn't be a level. Weight in a distant band can pull a mark far out, and the centre too.", "The shares of the highest filled and the lowest empty state are means over any states that are degenerate with them. Those within 0.3 eV can differ, since a flatter band nearby can outweigh that state.", "The rest of the states lies in shells that aren't named, such as most elements' outer s, or in no orbital, as between the atoms. Most metals' empty p shells aren't projected on, so their neighbours' counts and shares take in part of that weight.", "These states are calculated without spin–orbit coupling, which would split Sn 5p.", "The remaining notes are on the crystal's structure and ground state.", "The gap in r²SCAN is typically 20 to 30% too narrow, by our tests."], "values": {"filled_shells": {"Ti 3d": {"electrons_per_atom": 1.9, "centre_eV": -3.58, "lower_mark_eV": -5.1, "upper_mark_eV": -1.7}, "Sn 5s": {"electrons_per_atom": 0.6, "centre_eV": -6.89, "lower_mark_eV": -7.2, "upper_mark_eV": -4.6}, "Sn 5p": {"electrons_per_atom": 0.8, "centre_eV": -4.51, "lower_mark_eV": -5.4, "upper_mark_eV": -2.4}, "O 2p": {"electrons_per_atom": 4.9, "centre_eV": -2.75, "lower_mark_eV": -4.9, "upper_mark_eV": -1.0}}, "shares_within_0.3_eV_of_the_valence_band_top_percent": {"O 2p": 98, "Ti 3d": 1, "the rest": 1}, "shares_within_0.3_eV_of_the_conduction_band_bottom_percent": {"Ti 3d": 88, "O 2p": 6, "Sn 5s": 4, "the rest": 2}, "shares_of_the_highest_filled_state_percent": {"O 2p": 98, "Ti 3d": 2}, "shares_of_the_lowest_empty_state_percent": {"Ti 3d": 81, "Sn 5s": 9, "O 2p": 8, "the rest": 3}}, "structure": {"cell": {"a": 4.641, "b": 5.525, "c": 12.885, "alpha": 101.91, "beta": 90.05, "gamma": 90.03}, "sites": [["Ti", "1a", 0, 0, 0], ["Ti", "1e", 0.5, 0.5, 0], ["Ti", "2i", 0.0006, 0.5774, 0.4009], ["Ti", "2i", 0.4835, 0.9136, 0.5986], ["Ti", "2i", 0.4972, 0.2968, 0.1996], ["Sn", "2i", 0.0023, 0.7988, 0.2011], ["O", "2i", 0.1949, 0.3458, 0.4625], ["O", "2i", 0.1959, 0.1449, 0.6542], ["O", "2i", 0.2004, 0.5324, 0.265], ["O", "2i", 0.1998, 0.7443, 0.0555], ["O", "2i", 0.1988, 0.9362, 0.8642], ["O", "2i", 0.3018, 0.2481, 0.0624], ["O", "2i", 0.2985, 0.6488, 0.6614], ["O", "2i", 0.3084, 0.8442, 0.4604], ["O", "2i", 0.3179, 0.0449, 0.2625], ["O", "2i", 0.3171, 0.4443, 0.8607]], "relaxed_in": "r²SCAN", "starting_structure": "a calculated one from the Materials Project"}, "ground_state": {"method": "r²SCAN", "program": "our DFT code", "energy_above_hull_meV_per_atom": 30, "magnetic_order": "none"}, "run_times": {"this_property": ["Our DFT code, r²SCAN single point with density of states (30 atoms, 90 k-points, 600-point k-mesh for the density of states): 65 s on 16 vCPUs (AMD EPYC)."]}}